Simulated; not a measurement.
{"series": "Loss of NMe2 from M(NMe2)(OiPr)2 as a radical, in the gas", "what_changes": "the central atom, M", "about": "These values are gathered from the members' own records, and the series may have further members that aren't given here. A pair of members is compared in the methods that have both. The methods disagree on it if two put it in opposite orders, each by more than any stated margin, and it's otherwise too close to tell if one is within that margin. Signs are counted likewise. A percentage is null where the mean size is within the margin. Agreement between methods doesn't show that they're right.", "quantities": [{"quantity": "the reaction's enthalpy at 298 K, in kJ/mol", "methods_and_checks": ["Single points, in Gaussian bases, on PBE0-D3(BJ) structures, with shared vibrational and spin–orbit terms. CCSD(T) is in a triple-zeta basis, with MP2's correction to quadruple zeta. A member may never have been made. The check that follows covers only the members that are marked as within it. On 36 measured main-group bond enthalpies (nearly all to H, halogens or alkyls, and none of them to Ga or In), ωB97M-V is off by a mean of 10 kJ/mol (3.1%), and passes the marks that were set beforehand."], "members": [{"member": "B(NMe2)(OiPr)2", "ωB97M-V": 480.4, "PBE0-D3(BJ)": 454.0, "r²SCAN-D4": 435.7, "ωB97M(2)": 478.1, "CCSD(T)": 475.7}, {"member": "Al(NMe2)(OiPr)2", "ωB97M-V": 396.7, "PBE0-D3(BJ)": 365.6, "r²SCAN-D4": 356.1, "ωB97M(2)": 388.8, "CCSD(T)": 391.9}, {"member": "Ga(NMe2)(OiPr)2", "ωB97M-V": 304.2, "PBE0-D3(BJ)": 287.1, "r²SCAN-D4": 271.5, "ωB97M(2)": 314.4, "CCSD(T)": 320.4}, {"member": "In(NMe2)(OiPr)2", "ωB97M-V": 226.7, "PBE0-D3(BJ)": 205.0, "r²SCAN-D4": 187.8, "ωB97M(2)": 233.6, "CCSD(T)": 234.2}], "agreement": {"margin": 4.0, "all methods": {"on_each_member's_sign": {"agree": 4, "disagree": 0}, "on_each_pair's_order": {"agree": 6, "disagree": 0}}, "PBE0-D3(BJ) against ωB97M-V": {"on_each_member's_sign": {"agree": 4, "disagree": 0}, "on_each_pair's_order": {"agree": 6, "disagree": 0}, "mean_difference": -24.1, "mean_absolute_difference_as_percent_of_the_mean_size": 6.8, "mean_absolute_difference_in_changes_between_members_as_percent_of_their_mean_size": 5.5}, "r²SCAN-D4 against ωB97M-V": {"on_each_member's_sign": {"agree": 4, "disagree": 0}, "on_each_pair's_order": {"agree": 6, "disagree": 0}, "mean_difference": -39.2, "mean_absolute_difference_as_percent_of_the_mean_size": 11.1, "mean_absolute_difference_in_changes_between_members_as_percent_of_their_mean_size": 4.4}, "ωB97M(2) against ωB97M-V": {"on_each_member's_sign": {"agree": 4, "disagree": 0}, "on_each_pair's_order": {"agree": 6, "disagree": 0}, "mean_difference": 1.73, "mean_absolute_difference_as_percent_of_the_mean_size": 1.9, "mean_absolute_difference_in_changes_between_members_as_percent_of_their_mean_size": 7.4}, "CCSD(T) against ωB97M-V": {"on_each_member's_sign": {"agree": 4, "disagree": 0}, "on_each_pair's_order": {"agree": 6, "disagree": 0}, "mean_difference": 3.55, "mean_absolute_difference_as_percent_of_the_mean_size": 2.4, "mean_absolute_difference_in_changes_between_members_as_percent_of_their_mean_size": 8.8}}}, {"quantity": "the length of the bond that breaks, in Å", "methods_and_checks": ["Relaxed in PBE0-D3(BJ), in the DFT code. On 33 measured gas-phase bond lengths, PBE0-D3(BJ) is off by a mean of 0.009 Å (0.5%), and passes the marks that were set beforehand."], "members": [{"member": "B(NMe2)(OiPr)2", "PBE0-D3(BJ)": 1.41}, {"member": "Al(NMe2)(OiPr)2", "PBE0-D3(BJ)": 1.765}, {"member": "Ga(NMe2)(OiPr)2", "PBE0-D3(BJ)": 1.799}, {"member": "In(NMe2)(OiPr)2", "PBE0-D3(BJ)": 2.001}]}]}